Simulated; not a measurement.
{"formula": "C28H28CdCl2N8", "space_group": "P-1", "property": "spin–orbit splittings at the band edges", "method": {"name": "r²SCAN with spin–orbit coupling", "program": "dft", "known_error": "In our tests on 11 semiconductors with no atom heavier than tellurium, r²SCAN's split-off energies were typically 5% under the measured ones (in Carrier and Wei, arXiv:cond-mat/0403409), while its gaps are usually too narrow, and its spin splittings have had only one test against measurement (Sakano et al., arXiv:1205.3005)."}, "notes": ["The bands, and so the gap, were made self-consistent with spin–orbit coupling, with no atom moved.", "The crystal has an inversion, which with time reversal keeps every level twofold, so no band's spins are split.", "Coordinates of k are in the reciprocal axes of the conventional cell.", "The remaining notes are on the crystal's structure and ground state.", "The gap in r²SCAN+rVV10 is typically 20 to 30% too narrow, by our tests."], "structure": {"cell": {"a": 7.772, "b": 8.842, "c": 11.107, "alpha": 110.57, "beta": 91.05, "gamma": 108.95}, "sites": [["Cd", "1a", 0, 0, 0], ["C", "2i", 0.01, 0.2075, 0.3149], ["C", "2i", 0.0433, 0.3039, 0.8645], ["C", "2i", 0.0568, 0.6064, 0.1618], ["C", "2i", 0.0773, 0.708, 0.5937], ["C", "2i", 0.2231, 0.7877, 0.7898], ["C", "2i", 0.2338, 0.8125, 0.1052], ["C", "2i", 0.3019, 0.0668, 0.5174], ["C", "2i", 0.3591, 0.6266, 0.6073], ["C", "2i", 0.369, 0.14, 0.6499], ["C", "2i", 0.3919, 0.6319, 0.3838], ["C", "2i", 0.3928, 0.635, 0.1591], ["C", "2i", 0.3914, 0.1415, 0.4342], ["C", "2i", 0.4563, 0.7058, 0.5165], ["C", "2i", 0.4757, 0.71, 0.3002], ["N", "2i", 0.0686, 0.8248, 0.1003], ["N", "2i", 0.0818, 0.8412, 0.8068], ["N", "2i", 0.2243, 0.7048, 0.6621], ["N", "2i", 0.2324, 0.6818, 0.1413], ["H", "2i", 0.0189, 0.4938, 0.1868], ["H", "2i", 0.0519, 0.6538, 0.489], ["H", "2i", 0.1313, 0.1783, 0.3284], ["H", "2i", 0.1879, 0.3256, 0.8631], ["H", "2i", 0.1812, 0.9501, 0.4787], ["H", "2i", 0.2752, 0.5112, 0.3444], ["H", "2i", 0.2879, 0.4876, 0.5564], ["H", "2i", 0.3011, 0.0799, 0.7147], ["H", "2i", 0.3282, 0.8058, 0.8639], ["H", "2i", 0.3561, 0.8953, 0.0846], ["H", "2i", 0.3438, 0.0816, 0.3302], ["H", "2i", 0.3482, 0.4941, 0.1209], ["H", "2i", 0.4552, 0.648, 0.6897], ["H", "2i", 0.4906, 0.6837, 0.1003], ["Cl", "2i", 0.3513, 0.1978, 0.0726]], "relaxed_in": "r²SCAN+rVV10", "starting_structure": "a measured one from the Crystallography Open Database"}, "values": {"r²SCAN_gap_without_the_coupling_eV": 4.06, "r²SCAN_gap_with_the_coupling_eV": 4.06, "valence_top_at": "zone-boundary point k = (0, 0.5, 0)", "conduction_bottom_at": "zone-boundary point k = (0, 0.5, −0.5)", "valence_spin_splitting_meV": 0, "valence_spin_splitting_coefficient_α_eV_Å": 0, "conduction_spin_splitting_meV": 0, "conduction_spin_splitting_coefficient_α_eV_Å": 0}, "ground_state": {"method": "r²SCAN+rVV10", "program": "dft", "energy_above_hull_meV_per_atom": 188, "magnetic_order": "none"}, "notes_on_the_results": {"notes": ["Without the coupling, neither edge is a threefold level that lies clear of the other bands, so no split-off energy is given."]}, "run_times": {"this_property": ["r²SCAN single point, 2 runs (67 atoms): 11 s (18 k-points) and 26 s (60 k-points) on 16 vCPUs.", "r²SCAN single point with band energies, 2 runs (67 atoms, 18 k-points): 26 s (bands at 67 k-points) and 49 s (bands at 95 k-points) on 16 vCPUs (AMD EPYC).", "r²SCAN+SOC single point with band energies (67 atoms, 18 k-points, with a search for the band edges over many further k-points): 44 s on 16 vCPUs (AMD EPYC).", "Together these used 42 vCPU-minutes."]}}